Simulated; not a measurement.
{"formula": "BaLaNiO4", "space_group": "I4mm", "property": "relaxed structure and formation energy", "method": {"name": "r²SCAN+U (U = 2.4 eV on Ni)", "program": "dft", "known_error": "On oxides and halides with a U in our tests, it missed measured formation enthalpies by 0.03 eV per atom and volumes by 1% on average. Its competing phases and elements may have used one too. Put on one zero, their energies agreed within 0.13 meV per atom in nine of ten, but about one magnetic run in fifty ended in another state."}, "notes": ["A learned potential took the relaxation's first steps, and DFT finished it. No distortion of lower symmetry was looked for, except any that an order of spins or orbitals brings, so the crystal may be unstable against one.", "The hull is built from a list of measured and predicted phases of these elements, in the same method. Most of those were relaxed by a learned potential and then loosely by DFT, which in a few left the potential's cell as it was.", "The energies of the metals with a U, and of O₂, F₂ and Cl₂, each have a shift that is fitted to measured formation enthalpies.", "The states at the Fermi level are averaged over about 0.1 eV.", "A label such as O1 counts that element's sites, in the structure's order.", "The formation energy is relative to bcc Ba, double hcp La, Ni's fitted energy and O₂'s fitted energy.", "r²SCAN+U can choose the wrong magnetic order, or give one to a crystal that really has none."], "caution": "Some of these results are doubtful; see the notes after them.", "structure": {"cell": {"a": 3.912, "c": 12.716}, "sites": [["Ba", "2a", 0, 0, 0], ["La", "2a", 0, 0, 0.2798], ["Ni", "2a", 0, 0, 0.642], ["O", "2a", 0, 0, 0.4714], ["O", "2a", 0, 0, 0.7986], ["O", "4b", 0, 0.5, 0.154]], "relaxed_in": "r²SCAN+U (U = 2.4 eV on Ni)", "before_relaxation": {"source": "a calculated one from the Alexandria database", "space_group": "I4mm", "cell": {"a": 3.947, "c": 12.864}, "sites": [["Ba", "2a", 0, 0, 0], ["La", "2a", 0, 0, 0.28], ["Ni", "2a", 0, 0, 0.6438], ["O", "2a", 0, 0, 0.467], ["O", "2a", 0, 0, 0.8002], ["O", "4b", 0, 0.5, 0.1555]]}}, "values": {"formation_energy_eV_per_atom": -2.596, "energy_above_hull_meV_per_atom": 25, "band_gap_eV": 0.0, "states_at_fermi_level_per_eV_per_atom": 0.12, "unenhanced_sommerfeld_coefficient_mJ_per_K2_per_mol_of_atoms": 0.29, "density_g_per_cm3": 6.81, "volume_Å3_per_atom": 13.9, "magnetic_order": "ferromagnetic", "kind_of_order_is_decided_in_this_method": false, "net_moment_μB_per_formula_unit": 1.0, "dimensions_of_bonding": 3, "is_polar": true, "nearest_neighbours_Å": {"Ni–O": 1.96, "La–O": 2.44, "Ba–O": 2.56}, "neighbours": {"Ba": "9 O (1 at 2.56, 4 at 2.77 and 4 at 2.79 Å)", "La": "9 O (1 at 2.44, 4 at 2.53 and 4 at 2.78 Å)", "Ni": "6 O (4 at 1.96, 1 at 1.99 and 1 at 2.17 Å) [NiO₆ octahedron, uneven bonds, angles 86 to 94°]", "O1": "1 Ni at 2.17 Å, 1 La at 2.44 Å and 4 Ba at 2.79 Å", "O2": "1 Ni at 1.99 Å, 1 Ba at 2.56 Å and 4 La at 2.78 Å", "O3": "2 Ni at 1.96 Å (171° apart), 2 La at 2.53 Å and 2 Ba at 2.77 Å"}, "shortest_distances_of_other_pairs_Å": {"La–Ni": 3.27, "Ba–Ni": 3.3, "Ba–La": 3.56, "Ba–Ba": 3.91, "La–La": 3.91, "Ni–Ni": 3.91}, "lowest_mixture_of_other_formulas": [{"formula": "Ba2La4Ni3O12", "space_group": "C2/m", "share_of_atoms": 0.75, "formation_energy_eV_per_atom": -2.779, "structure_is_from": "our own calculations"}, {"formula": "BaNiO3", "space_group": "P6_3/mmc", "share_of_atoms": 0.179, "formation_energy_eV_per_atom": -1.875, "structure_is_from": "the Materials Project"}, {"formula": "BaO", "space_group": "Fm-3m", "share_of_atoms": 0.071, "formation_energy_eV_per_atom": -2.833, "structure_is_from": "the Materials Project"}], "energy_above_that_mixture_meV_per_atom": 25}, "notes_on_the_results": {"notes": ["Through its 9 O, Ba shares faces with 4 Ba, 1 La and 4 Ni, edges with 4 La, and corners with 4 Ba, 4 La and 1 Ni. Through its 9 O, La shares faces with 1 Ba, 4 La and 4 Ni, edges with 4 Ba, and corners with 4 Ba, 4 La and 1 Ni. Through its 6 O, Ni shares faces with 4 Ba and 4 La, and corners with 1 Ba, 1 La and 4 Ni (Ni–O–Ni 171°).", "Another structure of this formula, one from our own calculations in space group Cm, lies 20 meV per atom below the crystal. That structure has a formation energy of −2.616 eV per atom and 13.9 Å³ per atom, and is listed with 21 atoms in its primitive cell. On its own mesh of k-points, that structure's gap is zero in r²SCAN+U (a full calculation may find another magnetic order, and a gap that differs by about 1 eV).", "The magnetic order is undecided, since the lowest states are too close to rank with confidence.", "The Ni ions lie on a symmetry axis and, by a rough count from the net moment, may have their d level partly filled, and no run started from a Jahn–Teller distortion that alternates from ion to ion. So r²SCAN+U could have missed a gap that needs such a distortion, or an order of the orbitals or charges.", "Occupations of the d shells' natural orbitals, out of 1 for each spin, with U = 2.4 eV on Ni: Ni, majority 1.00 × 3, 0.88, 0.86 and minority 1.00 × 3, 0.25, 0.22.", "The electrons with a U may settle in several states, and this is the lowest that a search found in this cell.", "Its electrons could fill whole bands, but these overlap the next by at least 1.37 eV.", "The crystal comes out as a metal with its U, which suits insulators: a U favours moments, and an order of charges or orbitals that would open a gap can be missed."]}, "run_times": {"relaxation_and_ground_state": ["The learned potential PET-OMat, first guess at the structure, which DFT may not use (7 atoms): 6 s on 4 vCPUs (AMD EPYC).", "r²SCAN+U single point, 17 runs: from 7 s (7 atoms, 75 k-points, spin-polarised, light settings) to 52 s (7 atoms, 100 k-points, spin-polarised) on 4 vCPUs (AMD EPYC), summing to 4.6 min.", "r²SCAN+U single point, 5 runs (spin-polarised): from 12 s (14 atoms, 144 k-points, light settings) to 1.8 min (28 atoms, 400 k-points) on 16 vCPUs (AMD EPYC), summing to 3.4 min.", "r²SCAN+U search for the lowest filling of the orbitals, 2 runs (7 atoms, 32 k-points, spin-polarised, light settings): 7 to 16 s each on 4 vCPUs (AMD EPYC).", "r²SCAN+U single point (7 atoms, 100 k-points, spin-polarised): 19 s on 4 vCPUs (AMD EPYC).", "r²SCAN+U relaxation, 4 runs (spin-polarised): from 19 s (7 atoms, 400 k-points, 7 steps) to 2.1 min (28 atoms, 120 k-points, 10 steps) on 16 vCPUs (AMD EPYC), summing to 3.6 min.", "r²SCAN+U single point with band energies, 2 runs (7 atoms, 1,600 k-points, spin-polarised): 19 s (bands at 10 k-points) and 24 s (bands at 210 k-points) on 16 vCPUs (AMD EPYC).", "Together these used 2.4 vCPU-hours."]}}